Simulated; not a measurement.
{"film": "amorphous InGaZnO₄ (cooled at 270 K/ps)", "defect": "one H in an oxygen vacancy", "series": "Single H atoms in oxygen vacancies in amorphous InGaZnO₄ (cooled at 270 K/ps), from site to site", "method": "Plane-wave PAW DFT in our DFT code, at the one k-point (¼, ¼, ¼) and at the film's own fixed lattice. r²SCAN found the structures, with the middle of a smooth cutoff at 330 eV in the searches and then at 540 eV. HSE06, DD-PBE0 and HISS are single points at those structures, at 510 eV. DD-PBE0 has 1/ε∞ = 0.279 of exact exchange, by the film's calculated ε∞, and HISS is a double range-separated hybrid. An even number of electrons was relaxed without spin, and then tested for a lower magnetic state in r²SCAN, but in the hybrids only at saddles with a narrow gap. \"HSE06, relaxed\" is no single point, but has each structure converged again in HSE06. At each charge DFT relaxed starting structures about the site, and for a full shell that stayed there a learned potential proposed more. The lowest form at the site was taken, which needn't be the lowest in the cell. Where hops were searched, it then settled, step by step, into any lower minimum that it reaches with its electrons kept, either over less than 0.2 eV or, if that minimum is no hop away, by a way no higher than its lowest hop. Values are for the settled form unless they say otherwise. Only forms with the H on metal were searched, and a hydroxyl beside trapped electrons may lie lower. Further electrons count as the defect's if a metal within 4.2 Å of the H has a good share of them, so their trap may be a new bond beside it. Some starts at −1 moved metals or an O by 1 to 3 Å to make room for one, and how fast such a form arises is unknown. The learned potential followed up only the first round of those starts, and only where that gave a new or lower form. A formation energy has the Fermi level at the conduction edge, counts O from ½O₂ and H from ½H₂ at rest, and has Kumagai and Oba's correction for a charge's images. A level (q/q′) is the Fermi level at which those charges tie. Levels are counted from the same method's conduction edge in the perfect cell, with its atoms at rest, so a negative one is in the gap and a positive one in the band. That edge is at Γ, from a 2×2×2 mesh. Electrons that spread over more than a quarter of the atoms are the band's, and give no value. Atoms' shares and charges, lengths and harmonic wavenumbers are r²SCAN's. A free energy adds the ideal gas and three modes for each atom that comes or goes, and no other change in the film's vibrations or edges. To see whether the glass itself had relaxed, each full shell's form was undone, with any missing O put back in the best of up to 25 holes. A form one hop away wasn't, and may include such a gain. It's the end of one of the lowest few hops, and others may end lower. In, Ga and Zn count as bonded to O within 2.65, 2.35 and 2.5 Å, and to H within 2.45, 2.2 and 2.25. A bond to O is broken or made if it passes that by 0.15 Å on both sides. Coordinates are in Å from the O, the vacant site, the H or the middle of two H.", "film's_making": "The film is modelled by 8 cubic, periodic and stoichiometric cells of 168 atoms, with no surface and no hydrogen of their own. A learned potential cooled each from a melt, at 270 K/ps from 1,900 to 700 K, at no pressure. r²SCAN relaxed the cells to zero pressure, though a cube keeps a shear stress of about 1 GPa, and aged them: it put a vacancy (neutral, and +2) or a proton at each O, or a hydride beside each metal atom, relaxed, undid that and relaxed again, and kept any form that was over 0.04 eV lower with no O–O or metal–metal bond. A wider search can still find lower ones. A sputtered or ALD film isn't made so, and its structure may differ.", "known_errors": "At 34 sites r²SCAN's search was repeated with twice the effort and another seed. Of their 60 forms, 49 kept their energy within 0.05 eV. Seven came out lower, by up to 0.4 eV (about 30% of r²SCAN's gap), and four higher, by up to 0.75. Forms in five compositions were relaxed again in cells eight times as large, in r²SCAN at the lower cutoff and with no new search. Some bare vacancies then gave their electrons to the band, and fell by 0.4 to 1.5 eV (30% of r²SCAN's gap or more), so the small cell can hold forms that a film wouldn't. They were all three neutral ones whose filled level lay within 0.3 eV of the conduction edge, three of 13 from there to 0.7, and seven of nine at +1 within 0.6, but none of 13 deeper forms. With electrons kept at the defect, 39 levels moved by 0.05 eV (root mean square; 4% of that gap), and 81 formation energies by 0.06, but 20 others, in which more than five atoms move over 0.5 Å, by 0.18 (15%). At the same structures, 16 r²SCAN levels differed in VASP by 0.04 eV, and 40 formation energies by 0.07 (root mean squares; 3 and 5% of the gap). From each method's conduction edge, 29 levels lay on average 0.57 eV higher in r²SCAN than in the RPA with G₀W₀'s edge, and 0.40 higher in HSE06 (19 and 14% of G₀W₀'s gap). DD-PBE0's and HISS's differed from the RPA's by 2 and 5% of it (root mean squares), though their gaps are 17% wider. Those tests were made before starts that rearrange the film were added at −1. With about twice the starts, that form's energy then stayed within 0.05 eV at 11 of 16 sites, fell at two, by up to 0.7 eV (about half of r²SCAN's gap), and rose at three, by up to 0.5. In cells eight times as large, 20 forms with two electrons trapped beside one H were relaxed again too. Five of the nine whose filled level lay over r²SCAN's conduction edge or within 0.3 eV of it gave them to the band, but none of 11 deeper ones. With their electrons kept, their levels moved by 0.05 eV (root mean square; 3% of r²SCAN's gap). ", "lab_check": "We found no measured thermodynamic level or formation energy of this defect in an amorphous film, so those and their trends with composition are unchecked. In crystalline ZnO, r²SCAN makes H on an O site a shallow donor, as is observed. Five of hydrogen's harmonic wavenumbers in crystalline ZnO and In₂O₃ were 5.3% from measured ones in r²SCAN (root mean square, with the stretches' anharmonicity taken out), which just misses our bar of 5%. This defect's two were 8% low and 5% high. HSE06's gap of amorphous InGaZnO₄ is 21% under measured ones, and DD-PBE0's and HISS's are 8 to 9% over.", "cell": {"atoms": "In24 Ga24 Zn24 O96", "side_Å": 13.05, "film's_density_g/cm³": 5.75}, "site": "cell 2, site 153 (InGaZn2), an O that was chosen at random, apart from its cell's others", "that_O_in_the_perfect_film": {"its_metals_(and_how_many_O_each_has)": "Ga at 1.88 Å (4 O), Zn at 1.98 Å (4 O), Zn at 2.09 Å (4 O), In at 2.29 Å (6 O)", "Bader_charge_e": -1.3, "electron's_potential_energy_over_the_mean_at_O_eV": -0.13, "atoms_within_3.5_Å_xyz": "O 0.00 0.00 0.00; Ga 1.43 0.84 -0.89; Zn -0.63 -1.72 -0.76; Zn -0.14 -0.61 1.99; In -0.72 2.03 0.77; O 1.11 2.49 -0.20; O -1.99 -0.67 1.97; O 1.07 0.73 -2.65; O 0.17 1.31 2.70; O 1.60 -1.07 2.45; O -2.35 -1.36 -1.75; O 0.46 -2.27 -2.31; O 3.23 0.52 -0.62"}, "cell's_gap_eV": {"r²SCAN": 1.41, "HSE06": 2.52, "DD-PBE0": 3.5, "HISS": 3.42, "HSE06, relaxed": 2.54}, "calculated_static_permittivity_in_the_correction": 12.3, "charges": [{"charge": "+1", "starting_structures": "28", "hydrogen_is": "H on metal", "hydrogen": [{"nearest_O_Å": 2.536, "its_metals": "Ga at 1.62 Å (3 O), Zn at 1.84 Å (4 O)", "Bader_charge_e": -0.43}], "from_the_chosen_site_Å": 1.14, "film's_change": {"furthest_move": "O by 1.22 Å", "move_over_0.5_Å": "4 O, 3 Zn and 1 In", "bonds_broken": "3 Zn–O", "bonds_made": "1 In–O, 1 Ga–O and 5 Zn–O"}, "atoms_within_3.5_Å_xyz": "H 0.00 0.00 0.00; Ga 0.62 1.35 -0.64; Zn -1.41 -1.09 -0.47; O -2.27 0.13 1.13; O 0.83 -0.28 2.56; O -0.48 -1.62 -2.16; O 0.16 1.39 -2.39; O 2.44 1.31 -0.47; O 0.03 2.81 0.31; Zn -1.06 -0.23 2.65; In -1.82 2.30 1.13; Ga 1.86 -1.66 2.03; Zn 0.63 -0.33 -3.15; Zn 3.14 -0.65 -1.06; O 0.83 -3.03 1.31; O 3.00 -1.54 0.62; O -2.08 -2.73 0.52", "H's_wavenumbers_cm⁻¹": [1698, 849, 658], "formation_energy_eV": {"r²SCAN": 3.18, "HSE06": 3.38, "DD-PBE0": 3.88, "HISS": 4.34, "HSE06, relaxed": 3.43}, "of_which_the_images'_correction_in_r²SCAN_eV": 0.1, "to_add_for_a_free_energy_eV": {"note": "Those two gases can't be in equilibrium together. In H₂, water sets a far lower potential for O, which wasn't calculated."}}, {"charge": "0", "starting_structures": "12, of which 7 gave electrons to the conduction band", "hydrogen_is": "H on metal", "hydrogen": [{"nearest_O_Å": 2.601, "its_metals": "Ga at 1.71 Å (3 O), Zn at 1.76 Å (3 O)", "Bader_charge_e": -0.46}], "trapped_electrons": {"of_the_highest_filled_level": "Ga with 3 O has 22% (and gains 0.39 e), In with 5 O has 17% (and gains 0.30 e)", "closest_of_those_metals": "Ga–In at 2.93 Å, against 3.85 in the perfect film"}, "from_the_chosen_site_Å": 0.96, "film's_change": {"furthest_move": "Zn by 1.55 Å", "move_over_0.5_Å": "1 Zn, 1 Ga, 1 In and 1 O", "bonds_broken": "2 In–O, 1 Ga–O and 1 Zn–O", "bonds_made": "2 In–O, 1 Ga–O and 2 Zn–O"}, "trapped_electrons'_Kohn–Sham_level_eV": {"r²SCAN": -0.54, "HSE06": -1.18, "DD-PBE0": -2.09, "HISS": -1.84, "HSE06, relaxed": -1.16}, "formation_energy_eV": {"r²SCAN": 4.69, "HSE06": 4.69, "DD-PBE0": 4.78, "HISS": 5.27, "HSE06, relaxed": 4.69}}, {"charge": "−1", "starting_structures": "112, of which 55 gave electrons to the conduction band, 9 went to another place or bonding and 4 trapped their charge elsewhere in the film", "hydrogen_is": "H on metal", "hydrogen": [{"nearest_O_Å": 2.698, "its_metals": "Zn at 1.59 Å (3 O), Zn at 1.73 Å (3 O)", "Bader_charge_e": -0.43}], "trapped_electrons": {"of_the_highest_filled_level": "In with 4 O has 19% (and gains 0.72 e), Ga with 3 O has 14% (and gains 0.51 e)", "closest_of_those_metals": "In–Ga at 2.62 Å, against 2.97 in the perfect film"}, "from_the_chosen_site_Å": 1.09, "film's_change": {"furthest_move": "O by 1.65 Å", "move_over_0.5_Å": "2 O, 1 Ga and 1 In", "bonds_broken": "1 In–O", "bonds_made": "1 In–O"}, "atoms_within_3.5_Å_xyz": "H 0.00 0.00 0.00; Zn -0.92 -0.90 -0.94; Zn -0.41 0.45 1.62; O 1.26 -0.07 2.39; Ga 1.17 2.40 -1.09; O 0.06 -1.32 -2.60; O -2.28 0.36 1.79; O -2.06 -2.37 -0.19; Ga 2.36 -1.33 1.73; O 0.57 1.71 -2.67; O -2.62 -0.31 -1.87; O 1.42 -2.75 0.98; O 2.83 1.52 -0.68; O -0.11 2.29 2.44; In -0.86 3.22 0.35", "H's_wavenumbers_cm⁻¹": [1720, 963, 480], "trapped_electrons'_Kohn–Sham_level_eV": {"r²SCAN": -0.69, "HSE06": -1.4, "DD-PBE0": -2.29, "HISS": -2.01, "HSE06, relaxed": -1.41}, "formation_energy_eV": {"r²SCAN": 4.43, "HSE06": 4.16, "DD-PBE0": 3.81, "HISS": 4.22, "HSE06, relaxed": 4.13}, "of_which_the_images'_correction_in_r²SCAN_eV": 0.09, "to_add_for_a_free_energy_eV": {"note": "Those two gases can't be in equilibrium together. In H₂, water sets a far lower potential for O, which wasn't calculated."}}], "level_(+1/−1)_from_the_conduction_edge_eV": {"r²SCAN": 0.62, "HSE06": 0.39, "DD-PBE0": -0.04, "HISS": -0.06, "HSE06, relaxed": 0.35}, "stable_charge_at_the_conduction_edge,_before_any_hop": {"r²SCAN": "+1", "HSE06": "+1", "DD-PBE0": "−1", "HISS": "−1", "HSE06, relaxed": "+1"}, "those_methods_agree_on_it": false, "formation_energy_of_this_site's_vacancy_with_no_H,_before_any_settling_elsewhere,_by_charge_eV": {"+2": {"r²SCAN": 3.58, "HSE06": 3.83, "DD-PBE0": 4.72, "HISS": 4.97, "HSE06, relaxed": 3.89}, "0": {"r²SCAN": 3.96, "HSE06": 3.96, "DD-PBE0": 4.1, "HISS": 4.83}}, "energy_of_filling_it_from_H₂,_for_each_H,_with_electrons_at_the_conduction_edge_eV": {"from charge 0 to +1": {"r²SCAN": -0.78, "HSE06": -0.58, "DD-PBE0": -0.22, "HISS": -0.5}, "from charge +2 to +1": {"r²SCAN": -0.39, "HSE06": -0.45, "DD-PBE0": -0.84, "HISS": -0.64, "HSE06, relaxed": -0.47}}, "notes": ["At charge 0, in r²SCAN, the highest filled level lies over the conduction edge or within 0.6 eV of it, so in a larger cell the band may take its electrons."], "note_on_the_runs": "A run of rough relaxations has up to four, with the time of all and the steps of the longest.", "run_times": ["rough r²SCAN relaxations of a search, in our DFT code, 20 runs (168 atoms): 31 to 639 s each on 8 vCPUs (AMD EPYC).", "relaxations with a learned potential, and not DFT, 2 runs (168 atoms): 6 to 13 s each on one shared H100.", "rough r²SCAN relaxations of a search, in our DFT code, 62 runs (168 atoms): 121 to 1,686 s each on 4 vCPUs (AMD EPYC, AMD EPYC 9755, Intel Xeon).", "r²SCAN relaxation and single point, in our DFT code, 7 runs (168 atoms): 167 to 624 s each on 8 vCPUs (AMD EPYC, AMD EPYC 9755, Intel Xeon).", "single points in HSE06, DD-PBE0, HISS, with the search for lower states, in our DFT code, 3 runs (168 atoms): 43 to 174 s each on one H100.", "HSE06 relaxation and single point, in our DFT code, 3 runs (168 atoms): 26 to 81 s each on one H100.", "single points in HSE06, DD-PBE0, HISS, with the search for lower states, in our DFT code, 2 runs (168 atoms): 40 to 49 s each on one H200.", "HSE06 relaxation and single point, in our DFT code, 2 runs (168 atoms): 22 to 25 s each on one H200.", "r²SCAN force constants by finite differences, in our DFT code, 3 runs (168 atoms): 235 to 324 s each on 8 vCPUs (AMD EPYC, AMD EPYC 9755).", "the molecule O₂ in each method, in our DFT code (2 atoms): 69 s on one H200.", "the molecule H₂ in each method, in our DFT code (2 atoms): 52 s on one H200.", "single points in r²SCAN, HSE06, DD-PBE0, HISS, with the search for lower states, in our DFT code (168 atoms): 123 s on one H200.", "single points in HSE06, with the search for lower states, in our DFT code (168 atoms): 35 s on one H200."]}